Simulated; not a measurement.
{"formula": "CuP10", "space_group": "P-1", "property": "point defect", "of": {"defect": "N on P's site", "site": ["P", "2i", 0.2504, 0.9054, 0.5453]}, "method": {"name": "r²SCAN+rVV10 supercell at one k-point, searched from several starting structures in PBEsol, corrected for its size, and set against HSE06's band edges", "program": "VASP 6.6.1, with our DFT code for the band edges and the permittivity, and pydefect 0.10.1 for the correction"}, "notes": ["N₂ is taken as no richer than at 1000 K and 1 bar, and all else is at 0 K.", "An electron that might trap itself beside it wasn't sought. Only the nearest neighbours are listed, so longer bonds may be left out.", "The remaining notes are on the crystal's structure and ground state.", "The gap in r²SCAN+rVV10 is typically 20 to 30% too narrow, by our tests."], "values": {"host_band_gap_eV": 1.67, "stable_charges": [0], "transition_levels": [], "formation_energy_with_fermi_level_at_valence_band_top_eV": {"0": 1.28}, "formation_energy_with_fermi_level_in_mid_gap_eV": 1.28, "growth_for_these_energies": {"favours_the_defect": "most", "chemical_potentials_from_elements_at_0_K_eV": {"N": -1.03, "P": -0.01}, "in_equilibrium_with": ["N₂ gas at 1000 K and 1 bar", "solid Cu₂P₇ from the Materials Project"]}}, "structure": {"cell": {"a": 7.114, "b": 11.495, "c": 11.83, "alpha": 68.08, "beta": 83.5, "gamma": 84.02}, "sites": [["Cu", "2i", 0.2294, 0.1176, 0.468], ["Cu", "2i", 0.2262, 0.823, 0.7524], ["P", "2i", 0.0542, 0.3203, 0.9201], ["P", "2i", 0.0547, 0.5482, 0.6916], ["P", "2i", 0.0619, 0.8305, 0.462], ["P", "2i", 0.0672, 0.1018, 0.2005], ["P", "2i", 0.1626, 0.8968, 0.2638], ["P", "2i", 0.1672, 0.6307, 0.5004], ["P", "2i", 0.1725, 0.1276, 0.0086], ["P", "2i", 0.1848, 0.355, 0.7338], ["P", "2i", 0.2258, 0.4393, 0.9776], ["P", "2i", 0.2491, 0.2044, 0.259], ["P", "2i", 0.2504, 0.9054, 0.5453], ["P", "2i", 0.239, 0.6117, 0.795], ["P", "2i", 0.4796, 0.4271, 0.2918], ["P", "2i", 0.4892, 0.6497, 0.0567], ["P", "2i", 0.4766, 0.9063, 0.2677], ["P", "2i", 0.4881, 0.1594, 0.5327], ["P", "2i", 0.4794, 0.6381, 0.5127], ["P", "2i", 0.4849, 0.1471, 0.0131], ["P", "2i", 0.4925, 0.8862, 0.7923], ["P", "2i", 0.5002, 0.6278, 0.2487]], "relaxed_in": "r²SCAN+rVV10", "starting_structure": "a calculated one from the Materials Project"}, "ground_state": {"method": "r²SCAN+rVV10", "program": "our DFT code", "energy_above_hull_meV_per_atom": 0, "magnetic_order": "none"}, "notes_on_the_results": {"notes": ["Charges from +2 to −2 were calculated, in a supercell of 88 atoms whose images lie 12.9 Å apart. There, at one mean-value k-point, away from Γ, VASP relaxed 17 defect structures with PBEsol, and then, with r²SCAN+rVV10, the best at each charge that the defect held. A relaxation stops, often at its first step in the second functional, once it is predicted to gain under 4 meV more in the first or 8 meV in the second, and that gain is counted. One that runs out of steps may have up to 50 meV left. The size correction (after Kumagai and Oba) uses a static permittivity of 7.8 to 12.4 by axis. Of three sites it is on the one that is lowest at a charge of 0, by 0.10 and 0.25 eV in PBEsol. Its other charges were started only there, and on another site its levels may differ. Of the 20 sites that P has, only three were calculated.", "Aligned by the mean electrostatic potential, HSE06's valence-band top lies 0.31 eV below r²SCAN+rVV10's, and its conduction-band bottom 0.20 eV above r²SCAN+rVV10's, whose gap is 1.15 eV with the supercell's settings. Unless it is said below, a deep level stays put while those edges move, so its depth changes by that edge's shift.", "The defect is neutral at every Fermi level, with no level in the gap.", "At a charge of 0, it has 2 P at 1.72 Å and 2 Cu at 2.14 Å, where P had 2 P at 2.17 Å and 2 Cu at 2.26 Å, and lies 0.3 Å off the site."], "on_the_method": {"known_error": "This sort of defect wasn't checked systematically, but donors' levels deeper than 0.1 eV were 0.4 eV from measured ones on average, and anion vacancies' 0.6 eV; formation energies were 0.5 eV off for Schottky and Frenkel pairs, nearly all in halides, and a like calculation of neutral oxygen vacancies was 0.8 eV off."}}, "run_times": {"this_property": ["Our DFT code, r²SCAN single point, 2 runs (44 atoms): 15 s (12 k-points) and 27 s (54 k-points) on 16 vCPUs (AMD EPYC).", "Our DFT code, r²SCAN single point with band energies, 3 runs (44 atoms, 12 k-points): from 28 s (bands at 45 k-points) to 51 s (bands at 84 k-points) on 16 vCPUs (AMD EPYC), summing to 1.9 min.", "Our DFT code, HSE06 single point with band energies (44 atoms, 8 k-points, bands at 5 k-points): 7.0 min on 32 vCPUs (AMD EPYC).", "Our DFT code, r²SCAN single point with band energies (44 atoms, 24 k-points, bands at 4 k-points): 15 s on 16 vCPUs (AMD EPYC).", "Our DFT code, r²SCAN DFPT Γ-point phonons, permittivity and Born charges with their ground state (44 atoms, 36 k-points, further k-points of its own for the field's response): 10 min on 16 vCPUs (AMD EPYC).", "pydefect, finite-size charge corrections, 12 runs: 2 to 3 s each on 4 vCPUs (AMD EPYC), summing to 28 s.", "Its runs, timed or not, include those on the perfect crystal, and any on an element, but not those behind its hull of competing phases."]}}